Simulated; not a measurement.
{"formula": "K2RaMnV2O8", "space_group": "P-3m1", "property": "relaxed structure and formation energy", "method": {"name": "r²SCAN+U (U = 1.7 eV on Mn and 1 eV on V)", "program": "dft", "known_error": "On oxides and halides with a U in our tests, it missed measured formation enthalpies by 0.03 eV per atom and volumes by 1% on average. Its competing phases and elements may have used any of our builds."}, "notes": ["DFT took every step of the relaxation. No distortion of lower symmetry was looked for, except any that an order of spins or orbitals brings, so the crystal may be unstable against one.", "The values with spin–orbit coupling rest on a further run, with no atom moved and the spins started along c. All the others leave it out.", "The energies of the metals with a U, and of O₂, F₂ and Cl₂, each have a shift that is fitted to measured formation enthalpies.", "A label such as O1 counts that element's sites, in the structure's order.", "The formation energy is relative to bcc K, bcc Ra, Mn's fitted energy, V's fitted energy and O₂'s fitted energy.", "Our list of phases has no other structure of this formula, so none was compared.", "Nearly all the compounds of Ra from which the hull is built are copies of like elements' compounds, so a missing competing phase is likelier than usual.", "Radium has no stable isotope, so this crystal is radioactive.", "In our tests on oxides of divalent Mn or Ni, the gap in r²SCAN with a U was mostly too narrow, by up to 1.8 eV.", "r²SCAN+U can choose the wrong magnetic order, or give one to a crystal that really has none."], "caution": "Some of these results are doubtful; see the notes after them.", "structure": {"cell": {"a": 5.736, "c": 7.456}, "sites": [["K", "2d", "1/3", "2/3", 0.3396], ["Ra", "1a", 0, 0, 0], ["Mn", "1b", 0, 0, 0.5], ["V", "2d", "1/3", "2/3", 0.7633], ["O", "2d", "1/3", "2/3", 0.9886], ["O", "6i", 0.1706, 0.8294, 0.6827]], "relaxed_in": "r²SCAN+U (U = 1.7 eV on Mn and 1 eV on V)", "before_relaxation": {"source": "a guess, made by putting other elements into another crystal's structure, with its cell estimated from like compounds, by learned potentials and a fit to DFT's volumes", "space_group": "P-3m1", "cell": {"a": 5.721, "c": 7.385}, "sites": [["K", "2d", "1/3", "2/3", 0.3441], ["Ra", "1a", 0, 0, 0], ["Mn", "1b", 0, 0, 0.5], ["V", "2d", "1/3", "2/3", 0.7678], ["O", "2d", "1/3", "2/3", 0.9971], ["O", "6i", 0.1685, 0.8315, 0.686]]}}, "values": {"formation_energy_eV_per_atom": -2.592, "energy_above_hull_meV_per_atom": 0, "band_gap_eV": 3.02, "gap_is_direct": false, "least_direct_gap_eV": 3.14, "density_g_per_cm3": 4.6, "volume_Å3_per_atom": 15.17, "magnetic_order": "ferromagnetic", "kind_of_order_is_decided_in_this_method": false, "net_moment_μB_per_formula_unit": 5.0, "formation_energy_with_spin_orbit_eV_per_atom": -2.591, "band_gap_with_spin_orbit_eV": 3.0, "dimensions_of_bonding": 3, "is_polar": false, "nearest_neighbours_Å": {"V–O": 1.68, "Mn–O": 2.17, "K–O": 2.62, "Ra–O": 2.91}, "neighbours": {"K": "10 O (1 at 2.62, 6 at 2.87 and 3 at 3.03 Å)", "Ra": "12 O (6 at 2.91 and 6 at 3.31 Å)", "Mn": "6 O at 2.17 Å [MnO₆ octahedron, angles 85 to 95°]", "V": "4 O (1 at 1.68 and 3 at 1.72 Å) [VO₄ tetrahedron]", "O1": "1 V at 1.68 Å, 1 K at 2.62 Å and 3 Ra at 3.31 Å", "O2": "1 V at 1.72 Å, 1 Mn at 2.17 Å (V–O–Mn 162°), 3 K (2 at 2.87 and 1 at 3.03 Å) and 1 Ra at 2.91 Å"}, "shortest_distances_of_other_pairs_Å": {"K–V": 3.16, "K–Mn": 3.52, "Ra–Mn": 3.73, "Ra–V": 3.75, "Mn–V": 3.85}, "lowest_mixture_of_other_formulas": [{"formula": "KMnVO4", "space_group": "R-3", "share_of_atoms": 0.5, "formation_energy_eV_per_atom": -2.356, "structure_is_from": "our own calculations"}, {"formula": "KRaVO4", "space_group": "Pnma", "share_of_atoms": 0.5, "formation_energy_eV_per_atom": -2.762, "structure_is_by_analogy": true}], "energy_above_that_mixture_meV_per_atom": -33}, "notes_on_the_results": {"notes": ["The hull is built from a list of measured and predicted phases of these elements, in the same method. Most of those were relaxed by a learned potential and then loosely by DFT, which in a few left the potential's cell as it was. Where a further search of such a phase's structure and magnetic order ended lower and lowers the hull, that result counts.", "Through its 12 O, Ra shares faces with 2 Mn, and edges with 6 Ra and 6 V. Through its 6 O, Mn shares faces with 2 Ra, and corners with 6 V. Through its 4 O, V shares edges with 3 Ra, and corners with 3 Mn. That count leaves out K.", "The relaxed crystal is itself among the listed phases, one built by analogy with a form of K₂BaMnV₂O₈.", "The magnetic order is undecided, since the lowest states are too close to rank with confidence.", "The gap depends on the order: in r²SCAN+U and on the same k-points, another state, with opposed spins and no net moment, has a gap that is 0.05 eV wider.", "Occupations of the d shells' natural orbitals, out of 1 for each spin, with U = 1.7 eV on Mn and 1 eV on V: Mn, majority 0.99 × 3, 0.97 × 2 and minority 0.09 × 2, 0.03 × 3; V, majority 0.37, 0.36 × 2, 0.31 × 2 and minority 0.35, 0.34 × 2, 0.29 × 2.", "The band gap runs from the top of the valence bands at A in the majority spin to the bottom of the conduction bands at Γ in the other. The least direct gap within one spin lies at L."]}, "run_times": {"relaxation_and_ground_state": ["r²SCAN+U single point, 4 runs (spin-polarised): from 24 s (14 atoms, 48 k-points, light settings) to 34 s (14 atoms, 48 k-points) on 4 vCPUs (Intel Xeon), summing to 2.0 min.", "r²SCAN+U single point, 6 runs (spin-polarised): from 22 s (14 atoms, 288 k-points) to 53 s (56 atoms, 16 k-points, light settings) on 16 vCPUs (Intel Xeon), summing to 3.3 min.", "r²SCAN+U relaxation (14 atoms, 48 k-points, spin-polarised, 6 steps): 47 s on 16 vCPUs (Intel Xeon).", "r²SCAN+U single point with band energies, 2 runs (14 atoms, 288 k-points, spin-polarised): 18 s (bands at 13 k-points) and 27 s (bands at 38 k-points) on 16 vCPUs (Intel Xeon).", "r²SCAN+U single point with band energies (14 atoms, 36 k-points, bands at 11 k-points, spin-polarised): 36 s on 4 vCPUs (Intel Xeon).", "r²SCAN+U+SOC single point with band energies (14 atoms, 36 k-points, bands at 11 k-points): 49 s on 16 vCPUs (Intel Xeon).", "Together these used 1.7 vCPU-hours."]}}